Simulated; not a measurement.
{"formula": "Ba3Sc2Cr2As2O5", "space_group": "I4/mmm", "property": "vacancy", "of": {"defect": "Sc vacancy", "charge": 0}, "method": {"name": "r²SCAN supercell, relaxed in a fixed cell", "program": "dft", "known_error": "In 25 pure metals the vacancy's energy was 0.3 eV from the measured one on average and up to 1.1 eV off; no alloy or metallic compound was checked, and of magnetic compounds only two oxides, whose O vacancies were 0.3 and 0.9 eV too high."}, "notes": ["It is in an antiferromagnetic supercell of 70 atoms that repeats every 9.3 Å.", "In the compound the chemical potential of Sc is at most its element's, and wherever it is lower, the vacancy costs less by as much.", "The remaining notes are on the crystal's structure and ground state.", "Without a U, r²SCAN can turn an insulating oxide or halide with moments into a metal.", "r²SCAN can give a metal moments that are too large, or that the real one lacks, and can choose the wrong order."], "values": {"formation_energy_with_its_atom_put_in_its_element_eV": 8.13, "the_same_with_no_atom_moved_eV": 12.89, "element_as": "hcp Sc (space group P6_3/mmc, ferromagnetic in r²SCAN, unlike the real metal; the moments lower that metal by about 40 meV per Sc atom)", "change_of_net_moment_muB": 0.0}, "structure": {"cell": {"a": 4.157, "c": 29.087}, "sites": [["Ba", "2a", 0, 0, 0], ["Ba", "4e", 0, 0, 0.1365], ["Sc", "4e", 0, 0, 0.4319], ["Cr", "4d", 0, 0.5, 0.25], ["As", "4e", 0, 0, 0.3014], ["O", "2b", 0, 0, 0.5], ["O", "8g", 0, 0.5, 0.0777]], "relaxed_in": "r²SCAN", "starting_structure": "a calculated one from the Open Quantum Materials Database"}, "ground_state": {"method": "r²SCAN", "program": "dft", "energy_above_hull_meV_per_atom": 0, "magnetic_order": "antiferromagnetic"}, "notes_on_the_results": {"notes": ["Relaxing moves the nearest atoms: 5 O by 0.19 Å outwards on average.", "A learned potential (PET-OMat) gave DFT its first guess, and found no other low minimum by pushing the atoms around this vacancy. From the undistorted crystal, DFT reached the same energy."]}, "run_times": {"this_property": ["The learned potential PET-OMat, relaxations of a supercell with a vacancy (69 atoms, 1 defect position): 68 s on 16 vCPUs (AMD EPYC).", "r²SCAN relaxation in a fixed cell, 3 runs (18 k-points, spin-polarised): from 2.8 min (69 atoms, 6 steps) to 4.8 min (69 atoms, 8 steps) on 16 vCPUs (AMD EPYC), summing to 12 min.", "r²SCAN single point, 2 runs (spin-polarised): 2.0 min (14 atoms, 600 k-points) and 3.0 min (69 atoms, 18 k-points) on 16 vCPUs (AMD EPYC).", "r²SCAN single point (14 atoms, 90 k-points, spin-polarised): 73 s on 4 vCPUs (AMD EPYC).", "r²SCAN single point (69 atoms, 120 k-points, spin-polarised): 5.5 min on 32 vCPUs (AMD EPYC).", "Together these used 7.8 vCPU-hours.", "Its runs, timed or not, include those on the perfect crystal, but not any shared ones behind its element's energy."]}}